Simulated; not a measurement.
{"formula": "Mn3SnO8", "space_group": "P6_3mc", "property": "magnetic ground state among collinear orders", "method": {"name": "r²SCAN+U (U = 1.7 eV on Mn)", "program": "dft", "known_error": "On oxides and halides with a U in our tests, it told rightly whether a magnet has a net moment or is an antiferromagnet in 158 of 184, missed measured ordered moments by 0.3 μB on average, and gave an order to 10 of 11 that really have none. Its competing phases and elements may have used any of our builds. Put on one zero, their energies agreed within 0.13 meV per atom in nine of ten, but about one magnetic run in fifty ended in another state."}, "notes": ["The moments are spins alone, and a site's is that within a sphere whose radius is about 0.4 of its atom's shortest bond.", "A label such as O1 counts that element's sites, in the structure's order.", "The values with spin–orbit coupling rest on a further run, with no atom moved and the spins started along c. All the others leave it out.", "In our tests on oxides, the gap in r²SCAN with a U missed measured ones by 0.5 eV on average, and was about as often too wide as too narrow."], "caution": "Some of these results are doubtful; see the notes after them.", "values": {"magnetic_order": "ferromagnetic", "kind_of_order_is_decided_in_this_method": true, "net_moment_μB_per_formula_unit": 9.0, "magnetisation_T": 0.8, "site_moments_μB": {"Mn": 2.66, "O1": -0.03, "O2": -0.04, "O4": -0.05}, "with_spin_orbit": {"sizes_of_spin_moments_μB": {"Mn": 2.66}, "net_spin_moment_μB_per_formula_unit": 9.0}, "without_it_on_the_same_k_points": {"sizes_of_spin_moments_μB": {"Mn": 2.66}, "net_spin_moment_μB_per_formula_unit": 9.0}, "list_of_orders": [{"order": "parallel spins", "energy_meV_per_magnetic_atom": 0}, {"order": "spins opposed in none of the Mn–Mn pairs at 2.84 Å, none at 2.87 Å and 1/4 at 4.95 Å", "energy_meV_per_magnetic_atom": 0.7}, {"order": "spins opposed in none of the Mn–Mn pairs at 2.84 Å, none at 2.87 Å and half at 4.95 Å", "energy_meV_per_magnetic_atom": 1.4}, {"order": "spins opposed in none of the Mn–Mn pairs at 2.84 Å, 2/3 at 2.87 Å and half at 4.95 Å", "energy_meV_per_magnetic_atom": 3.3}]}, "structure": {"cell": {"a": 5.716, "c": 9.307}, "sites": [["Mn", "6c", 0.1676, 0.8324, 0], ["Sn", "2b", "1/3", "2/3", 0.2787], ["O", "2a", 0, 0, 0.1002], ["O", "2b", "1/3", "2/3", 0.8954], ["O", "6c", 0.1589, 0.8411, 0.3914], ["O", "6c", 0.483, 0.517, 0.1156]], "relaxed_in": "r²SCAN+U (U = 1.7 eV on Mn)", "starting_structure": "a calculated one from the Alexandria database"}, "ground_state": {"method": "r²SCAN+U", "program": "dft", "energy_above_hull_meV_per_atom": 65}, "notes_on_the_results": {"notes": ["By their coarse meshes of k-points, the list's energies can be several meV off.", "This is the lowest state found from 15 collinear starts. The list's distances and energies, per Mn, are from rougher runs with fewer k-points, on the structure relaxed from parallel spins. With the full k-points, and relaxed only where that promised a gain, the best other state lies 0.7 meV per Mn higher. The list leaves out further states, from +3.7 up."]}}